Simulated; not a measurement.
{"formula": "C8H16N2O2S2", "space_group": "P2_1/c", "property": "electric field gradients and quadrupole couplings", "method": {"name": "r²SCAN+rVV10", "program": "dft", "known_error": "In our tests on 74 crystals, 83 quadrupole couplings of various elements lay typically 10% from the measured ones, and within 25% four times in five, though small ones can be far off."}, "notes": ["The gradients are for atoms at rest. Vzz is the tensor's principal value of largest size. A coupling is the size of eQVzz/h, for the isotope's tabulated quadrupole moment Q (Stone, IAEA, INDC(NDS)-0833, 2021). A site's number counts its element's sites in the structure's order.", "Our tests had no ²H, and no ¹⁴N in a molecule. Where water or a CH₃, NH₃ or NH₄ group turns, a measured coupling is an average, and can be far smaller.", "The remaining notes are on the crystal's structure and ground state.", "In a crystal of molecules, the gap in r²SCAN+rVV10 was typically 35 to 45% narrower than by G₀W₀ in our tests."], "caution": "Some of these results are doubtful; see the notes after them.", "structure": {"cell": {"a": 6.563, "b": 4.668, "c": 19.555, "beta": 108.77}, "sites": [["C", "4e", 0.0916, 0.0921, 0.4961], ["C", "4e", 0.2584, 0.2529, 0.9063], ["C", "4e", 0.2564, 0.1261, 0.3339], ["C", "4e", 0.4065, 0.2158, 0.8024], ["H", "4e", 0.0154, 0.0194, 0.6072], ["H", "4e", 0.01, 0.3162, 0.2622], ["H", "4e", 0.2156, 0.0244, 0.9015], ["H", "4e", 0.3041, 0.5994, 0.8422], ["H", "4e", 0.3737, -0.0138, 0.7999], ["H", "4e", 0.4183, 0.2705, 0.9466], ["H", "4e", 0.3823, 0.2095, 0.2476], ["H", "4e", 0.426, 0.751, 0.665], ["O", "4e", 0.0399, 0.1251, 0.2851], ["N", "4e", 0.1047, 0.0902, 0.4303], ["S", "4e", 0.2551, 0.2233, 0.0652]], "relaxed_in": "r²SCAN+rVV10", "starting_structure": "a measured one from the Crystallography Open Database"}, "values": {"sites": {"C1": {"Vzz_1e21_V_per_m2": 3.05, "asymmetry": 0.19}, "C2": {"Vzz_1e21_V_per_m2": 3.13, "asymmetry": 0.27}, "C3": {"Vzz_1e21_V_per_m2": 3.73, "asymmetry": 0.22}, "C4": {"Vzz_1e21_V_per_m2": 0.67, "asymmetry": 0.4}, "H1": {"Vzz_1e21_V_per_m2": 3.1, "asymmetry": 0.16, "isotope": "2H", "quadrupole_coupling_size_MHz": 0.214, "highest_NQR_line_MHz": 0.169}, "H2": {"Vzz_1e21_V_per_m2": 2.98, "asymmetry": 0.2, "isotope": "2H", "quadrupole_coupling_size_MHz": 0.206, "highest_NQR_line_MHz": 0.164}, "H3": {"Vzz_1e21_V_per_m2": 2.64, "asymmetry": 0.06, "isotope": "2H", "quadrupole_coupling_size_MHz": 0.183, "highest_NQR_line_MHz": 0.14}, "H4": {"Vzz_1e21_V_per_m2": 2.64, "asymmetry": 0.05, "isotope": "2H", "quadrupole_coupling_size_MHz": 0.183, "highest_NQR_line_MHz": 0.139}, "H5": {"Vzz_1e21_V_per_m2": 2.83, "asymmetry": 0.04, "isotope": "2H", "quadrupole_coupling_size_MHz": 0.196, "highest_NQR_line_MHz": 0.149}, "H6": {"Vzz_1e21_V_per_m2": 2.65, "asymmetry": 0.06, "isotope": "2H", "quadrupole_coupling_size_MHz": 0.183, "highest_NQR_line_MHz": 0.14}, "H7": {"Vzz_1e21_V_per_m2": 2.8, "asymmetry": 0.03, "isotope": "2H", "quadrupole_coupling_size_MHz": 0.193, "highest_NQR_line_MHz": 0.146}, "H8": {"Vzz_1e21_V_per_m2": 2.77, "asymmetry": 0.02, "isotope": "2H", "quadrupole_coupling_size_MHz": 0.192, "highest_NQR_line_MHz": 0.145}, "O": {"Vzz_1e21_V_per_m2": -15.3, "asymmetry": 0.97, "isotope": "17O", "quadrupole_coupling_size_MHz": 9.5, "highest_NQR_line_MHz": 2.53}, "N": {"Vzz_1e21_V_per_m2": -5.18, "asymmetry": 0.42, "Vzz_axis": "at 89° to the line to its nearest atom, an H", "isotope": "14N", "quadrupole_coupling_size_MHz": 2.56, "highest_NQR_line_MHz": 2.19}, "S": {"Vzz_1e21_V_per_m2": -18.7, "asymmetry": 0.9, "isotope": "33S", "quadrupole_coupling_size_MHz": 31.4, "highest_NQR_line_MHz": 17.7}}}, "ground_state": {"method": "r²SCAN+rVV10", "program": "dft", "energy_above_hull_meV_per_atom": 139, "magnetic_order": "none"}, "notes_on_the_results": {"notes": ["By Löwdin's projections, N's p orbital along the axis of Vzz holds 1.50 electrons, and the two across it 1.24 each on average. These counts move charge from anions to cations, so they compare only between sites with like neighbours, and to about 0.03 electron. In our tests such counts followed large changes of a gradient, but not always those of about 10%.", "Where the asymmetry is near 1, Vzz's sign and axis say little.", "The remaining notes are on the crystal's structure and ground state.", "Its volume ends 6% smaller than in the measured structure from which it began. The calculation leaves out thermal and zero-point expansion."]}, "run_times": {"this_property": ["r²SCAN+rVV10 single point with electric field gradients (60 atoms, 70 k-points): 27 s on 16 vCPUs (Intel Xeon).", "r²SCAN+rVV10 single point (60 atoms, 70 k-points): 38 s on 16 vCPUs (Intel Xeon).", "Together these used 17 vCPU-minutes."]}}